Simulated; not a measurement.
{"formula": "Pd13S3", "space_group": "Fd-3m", "property": "optical response and colour of a metal", "method": {"name": "r²SCAN", "program": "dft", "known_error": "In our tests on 21 metals, its reflectance near 633 nm missed the measured one by 4 percentage points in the median, but by 19 to 28 in copper, TiN and AuAl₂, and in an earlier test by 38 in VN."}, "notes": ["The spectrum is that of independent particles, without local fields or spin–orbit coupling. The free electrons' damping isn't calculated, but taken as 0.1 eV. The transitions between bands are smeared by 0.1 eV, and their lifetimes, which would smooth peaks and dips, are left out.", "A reflectance is a flat surface's at normal incidence, and the colour is that of its mirror reflection in daylight. They and ε are means over polarisations. The film is free-standing and has that mean ε, and the sunlight is AM1.5G. The sphere is far smaller than the wavelength, and a value for a range is a mean over photon energy.", "The lowest plasmon is taken as the first energy at which ε₁ rises through zero with an ε₂ under 2, or under 5 if that zero is sharp."], "values": {"unscreened_plasma_energy_of_free_electrons_eV": 2.85, "lowest_plasmon_eV": null, "interband_onset_eV": null, "reflectance_percent": {"450 nm": 50, "550 nm": 51, "633 nm": 57, "650 nm": 56}, "permittivity_at_633_nm": {"ε1": -3.7, "ε2": 19}, "interband_ε2": {"0.5 eV": 94, "0.75 eV": 57, "1 eV": 46, "1.25 eV": 33, "1.5 eV": 22, "2 eV": 18, "3 eV": 14, "5 eV": 5.7}, "plasmonic_quality_−ε1/ε2_at_633_nm": 0.2, "colour_CIELAB": {"L*": 77, "a*": 3, "b*": 2, "C*": 4}, "sunlight_absorbed_by_an_opaque_piece_percent": 39, "daylight_through_a_10_nm_film_percent": 28, "absorption_of_a_small_sphere_in_water_um2_per_um3": {"400 to 700 nm": 17, "700 to 1350 nm": 5.2}, "mean_interband_ε2_from_800_to_2500_nm": 47}, "structure": {"origin_choice": 2, "cell": {"a": 12.384}, "sites": [["Pd", "8a", 0.125, 0.125, 0.125], ["Pd", "16d", 0.5, 0.5, 0.5], ["Pd", "32e", 0.2716, 0.2716, 0.2716], ["Pd", "48f", 0.3473, 0.125, 0.125], ["S", "8b", 0.375, 0.375, 0.375], ["S", "16c", 0, 0, 0]], "relaxed_in": "r²SCAN", "starting_structure": "a guess, made by putting other elements into another crystal's structure, and relaxing or resizing it with learned potentials"}, "ground_state": {"method": "r²SCAN", "program": "dft", "energy_above_hull_meV_per_atom": 96, "magnetic_order": "none"}, "notes_on_the_results": {"notes": ["The mean ε₁ first rises through zero at 5.65 eV, but with an ε₂ of 4.5 that is too damped to count as a plasmon. With such a loss a zero counts only if its width is under a fifth of its energy, and this one's width is 2.58 eV. The mean ε has no plasmon up to 24 eV.", "The mean ε₂ of the transitions between bands is already over 1 at 0.3 eV, the lowest energy that is looked at, so no onset is given.", "The absorption of a small sphere of it in water has no strong, clear peak between 0.5 and 5 eV, but rises to 85 μm² per μm³ by 5 eV. The sphere's plasmon needs ε₁ near −3.5 and a small ε₂."]}, "run_times": {"this_property": ["r²SCAN single point with independent-particle optics (32 atoms, 5×5×5 k-mesh, 530 bands, k·p interpolation between the k-points): 8.3 min on 4 vCPUs (Intel Xeon)."]}}